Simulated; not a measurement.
{"formula": "Au3O4", "space_group": "P2_1/c", "property": "band gap", "method": {"name": "HSE06, without phonons or spin–orbit coupling", "program": "dft", "known_error": "In our tests HSE06 left no gap in two magnets that are measured to have one of about 1 eV or more."}, "notes": ["The calculation keeps the crystal's symmetry, so it could miss a gap that needs orbitals or charges to order, or atoms to pair.", "The remaining notes are on the crystal's structure and ground state.", "Without a U, r²SCAN can turn an insulating oxide or halide with moments into a metal.", "r²SCAN can give a metal moments that are too large, or that the real one lacks, and can choose the wrong order."], "caution": "Some of these results are doubtful; see the notes after them.", "values": {"band_gap_eV": 0.0, "sizes_of_the_largest_moments_within_atomic_spheres_μB": {"Au": 0.23}}, "structure": {"cell": {"a": 3.938, "b": 9.097, "c": 5.691, "beta": 106.13}, "sites": [["Au", "2a", 0, 0, 0], ["Au", "4e", 0.283, 0.1374, 0.5524], ["O", "4e", 0.0629, 0.19, 0.8318], ["O", "4e", 0.4485, 0.0456, 0.2704]], "relaxed_in": "r²SCAN", "starting_structure": "a guess, made by putting other elements into another crystal's structure, and relaxing or resizing it with learned potentials"}, "ground_state": {"method": "r²SCAN", "program": "dft", "energy_above_hull_meV_per_atom": 50, "band_gap_eV": 0.0, "band_gap_with_spin_orbit_eV": 0.0, "magnetic_order": "ferromagnetic", "kind_of_order_is_decided_in_this_method": false}, "notes_on_the_results": {"notes": ["It isn't counted as a half-metal in HSE06: the minority spin has a gap of 1.96 eV, but the Fermi level lies at or beyond its upper edge.", "HSE06's run for the gap ends with other moments than the ground state's: the net moment per formula unit goes from 0.57 to 0.90 μB.", "The remaining notes are on the crystal's structure and ground state.", "The magnetic order is undecided, since the lowest states are too close to rank with confidence."]}, "run_times": {"this_property": ["HSE06 single point with band energies (14 atoms, 80 k-points, bands at 10 k-points, spin-polarised): 17 min on 16 vCPUs (AMD EPYC)."]}}